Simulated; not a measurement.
{"series": "Selective deposition: each inhibitor on bare Mo(110)", "what_changes": "the inhibitor", "about": "These values are gathered from the members' own records, and the series may have further members that aren't given here. A pair of members is compared in the methods that have both. The methods disagree on it if two put it in opposite orders, each by more than any stated margin, and it's otherwise too close to tell if one is within that margin. Signs are counted likewise. A percentage is null where the mean size is within the margin. Agreement between methods doesn't show that they're right.", "quantities": [{"quantity": "the whole molecule's adsorption energy, in eV", "methods_and_checks": ["Plane-wave PAW DFT on slabs in the DFT code. Learned potentials proposed the structures, r²SCAN+rVV10 converged them, and any other method is a single point on those. Energies have no zero-point terms. The fastest of the searched reactions is taken for each member, by transition-state theory at 250 °C and 10 Pa, so its sort can change along the series. No rate can exceed the gas's collisions with a site. A star marks what is bound to the surface, and an amorphous face is one small patch, whose sites may not be typical. A product can fall back until its by-product leaves, or until a further step uses it up, which is assumed to take a second. An H atom that splits off an arriving molecule on a metal is assumed not to return. This method's transition states missed our check against measurements: r²SCAN+rVV10 put 18 of 19, mostly of small molecules on silicon and metals, lower against the gas than experiments do, and was off by 0.38 eV on average (76% of their mean size, or 3.7 decades in a rate at 250 °C), and rev-vdW-DF2 by 0.30 eV (59%). A second check judged r²SCAN+rVV10's mean errors by pass marks that we fixed beforehand. Its measurements are mostly of small molecules, and its desorptions mostly of weakly bound ones, near 200 K. The 55 free-energy barriers to desorption from metals were 22% off, mostly too high, which passes, but is no better than guessing one value for all (rev-vdW-DF2 was 30% off, mostly too low, and misses). Without Au and Ag r²SCAN+rVV10's error is 32%, which would miss. The 31 on bare oxides and graphite were 18% off, which passes (rev-vdW-DF2 was 29% off, and misses). The 20 prefactors of desorption were 1.5 decades off, mostly too high, which only just passes, but is no better than guessing one value for all. The 16 free-energy barriers to a first reaction on metals were 26% off, mostly too low, which misses (rev-vdW-DF2 was 26% off, mostly too low, and misses). The 14 free-energy barriers to a layer's decomposition on metals were 51% off, mostly too high, which misses, and is no better than guessing one value for all (rev-vdW-DF2 was 50% off, and misses). The worst was four times too high, in a perfect layer that left its fragments no free site, and 3 more layers gave no value. The 10 chances that a precursor reacts at a collision were 4.2 decades off, too high in 8, which misses, and is no better than guessing one value for all (rev-vdW-DF2 was 4.0 decades off, too high in 8, and misses). About half of those references are our estimates from the dose that saturates a face, whereas the calculation is for its best site. The 12 chances that H₂ or CH₄ reacts at a collision with a metal were 1.6 decades off, too high in 12, which passes (rev-vdW-DF2 was 1.0 decades off, too high in 10, and passes). The 43 full layers' densities were 27% off, which misses. On metals the outcome was right for 42 of 43 molecules that react on heating, and 18 of 27 that leave whole, which misses. Another 5 of its slowest cases hadn't ended. No rate was checked for a precursor of Mo, Ru or Hf, on a native oxide, or for any precursor on a layer. These are calculated steps on ideal slabs, and no forecast of whether or where a film grows, even where the methods agree. A rule that we built on such steps called 22 of 50 published cases of selective deposition rightly (44%), where always saying “no selectivity” gets 25."], "members": [{"member": "AcOH [acetic acid]", "note": "The bound molecule has a bond far longer than in the gas (C–O, by 20%), so it's only loosely called whole.", "r²SCAN+rVV10": -1.94, "rev-vdW-DF2": -1.69, "optB88-vdW": -1.72}, {"member": "BuCCH [1-hexyne]", "r²SCAN+rVV10": -4.65, "rev-vdW-DF2": -4.26, "optB88-vdW": -4.13}, {"member": "BuCHCH₂ [1-hexene]", "r²SCAN+rVV10": -2.31, "rev-vdW-DF2": -2.02, "optB88-vdW": -1.94}, {"member": "BuCN [pentanenitrile]", "r²SCAN+rVV10": -3.76, "rev-vdW-DF2": -3.44, "optB88-vdW": -3.35}, {"member": "BuNH₂ [butylamine]", "r²SCAN+rVV10": -1.66, "rev-vdW-DF2": -1.5, "optB88-vdW": -1.57}, {"member": "BuPO₃H₂ [butylphosphonic acid]", "r²SCAN+rVV10": -2.02, "rev-vdW-DF2": -1.75, "optB88-vdW": -1.84}, {"member": "BuSH [butanethiol]", "r²SCAN+rVV10": -2.05, "rev-vdW-DF2": -1.85, "optB88-vdW": -1.84}, {"member": "CF₃COOH [trifluoroacetic acid]", "r²SCAN+rVV10": -2.39, "rev-vdW-DF2": -2.1, "optB88-vdW": -2.17}, {"member": "CF₃C₂H₄SH [3,3,3-trifluoropropanethiol]", "r²SCAN+rVV10": -1.91, "rev-vdW-DF2": -1.71, "optB88-vdW": -1.69}, {"member": "C₆H₆ [benzene]", "r²SCAN+rVV10": -2.8, "rev-vdW-DF2": -2.51, "optB88-vdW": -2.32}, {"member": "EtI [iodoethane]", "r²SCAN+rVV10": -1.56, "rev-vdW-DF2": -1.41, "optB88-vdW": -1.4}, {"member": "EtOH [ethanol]", "r²SCAN+rVV10": -1.08, "rev-vdW-DF2": -0.93, "optB88-vdW": -0.96}, {"member": "EtSH [ethanethiol]", "r²SCAN+rVV10": -1.92, "rev-vdW-DF2": -1.73, "optB88-vdW": -1.69}, {"member": "Et₂S [diethyl sulfide]", "r²SCAN+rVV10": -2.35, "rev-vdW-DF2": -2.13, "optB88-vdW": -2.1}, {"member": "Et₂S₂ [diethyl disulfide]", "r²SCAN+rVV10": -2.41, "rev-vdW-DF2": -2.19, "optB88-vdW": -2.16}, {"member": "FC₆H₄NH₂ [4-fluoroaniline]", "r²SCAN+rVV10": -3.29, "rev-vdW-DF2": -2.98, "optB88-vdW": -2.78}, {"member": "HBpin [pinacolborane]", "r²SCAN+rVV10": -2.12, "rev-vdW-DF2": -1.8, "optB88-vdW": -1.79}, {"member": "HCOOH [formic acid]", "r²SCAN+rVV10": -1.94, "rev-vdW-DF2": -1.69, "optB88-vdW": -1.71}, {"member": "Hacac [acetylacetone (enol)]", "r²SCAN+rVV10": -2.92, "rev-vdW-DF2": -2.55, "optB88-vdW": -2.43}, {"member": "HexSH [hexanethiol]", "r²SCAN+rVV10": -2.26, "rev-vdW-DF2": -2.03, "optB88-vdW": -2.06}, {"member": "Hhfac [hexafluoroacetylacetone (enol)]", "r²SCAN+rVV10": -3.65, "rev-vdW-DF2": -3.14, "optB88-vdW": -3.2}, {"member": "Hthd [2,2,6,6-tetramethyl-3,5-heptanedione (enol)]", "note": "Its cell is the wider one.", "r²SCAN+rVV10": -3.16, "rev-vdW-DF2": -2.69, "optB88-vdW": -2.73}, {"member": "IMe [1,3-dimethylimidazol-2-ylidene]", "r²SCAN+rVV10": -3.68, "rev-vdW-DF2": -3.39, "optB88-vdW": -3.25}, {"member": "IiPr [1,3-diisopropylimidazol-2-ylidene]", "r²SCAN+rVV10": -3.86, "rev-vdW-DF2": -3.52, "optB88-vdW": -3.43}, {"member": "MeSH [methanethiol]", "r²SCAN+rVV10": -1.8, "rev-vdW-DF2": -1.63, "optB88-vdW": -1.57}, {"member": "MeSO₃H [methanesulfonic acid]", "note": "The search for poses also met a reacted state (MeSO₃H → CH₄SO₂* + O*) at about -3.9 eV in r²SCAN+rVV10, below the bound molecule and every product on the surface that is given. No path to it is given, so the molecule may be held more firmly than these values and rates suggest.", "r²SCAN+rVV10": -1.19, "rev-vdW-DF2": -0.99, "optB88-vdW": -1.03}, {"member": "NMe₃ [trimethylamine]", "r²SCAN+rVV10": -1.35, "rev-vdW-DF2": -1.18, "optB88-vdW": -1.23}, {"member": "OctPO₃H₂ [octylphosphonic acid]", "note": "Its cell is the wider one. The bound molecule comes within 2.9 Å of its periodic image, so its energy includes that contact.", "r²SCAN+rVV10": -2.49, "rev-vdW-DF2": -2.13, "optB88-vdW": -2.28}, {"member": "OctSH [1-octanethiol]", "note": "Its cell is the wider one.", "r²SCAN+rVV10": -2.55, "rev-vdW-DF2": -2.26, "optB88-vdW": -2.32}, {"member": "PhNMe₂ [N,N-dimethylaniline]", "rev-vdW-DF2": -3.22, "optB88-vdW": -3.03}, {"member": "PhPO₃H₂ [phenylphosphonic acid]", "r²SCAN+rVV10": -4.26, "rev-vdW-DF2": -3.79, "optB88-vdW": -3.56}, {"member": "PhSH [benzenethiol]", "r²SCAN+rVV10": -3.8, "rev-vdW-DF2": -3.43, "optB88-vdW": -3.12}, {"member": "Si(nBu)(OH)₃ [butyltrihydroxysilane]", "r²SCAN+rVV10": -2.02, "rev-vdW-DF2": -1.74, "optB88-vdW": -1.74}, {"member": "Si(nPr)(OMe)₃ [trimethoxy(propyl)silane]", "note": "The bound molecule has a bond far longer than in the gas (Si–O, by 22%), so it's only loosely called whole.", "r²SCAN+rVV10": -2.03, "rev-vdW-DF2": -1.76, "optB88-vdW": -1.78}, {"member": "Si(nPr)Cl₃ [trichloro(propyl)silane]", "r²SCAN+rVV10": -1.02, "rev-vdW-DF2": -0.88, "optB88-vdW": -0.97}, {"member": "SiMe(NMe₂)₃ [tris(dimethylamino)(methyl)silane]", "r²SCAN+rVV10": -1.74, "rev-vdW-DF2": -1.45, "optB88-vdW": -1.46}, {"member": "SiMe₂(C₂H₄CF₃)(NMe₂) [(dimethylamino)dimethyl(3,3,3-trifluoropropyl)silane]", "r²SCAN+rVV10": -1.48, "rev-vdW-DF2": -1.21, "optB88-vdW": -1.33}, {"member": "SiMe₂(NMe₂)₂ [bis(dimethylamino)dimethylsilane]", "note": "The bound molecule comes within 3.0 Å of its periodic image, so its energy includes that contact.", "r²SCAN+rVV10": -1.84, "rev-vdW-DF2": -1.55, "optB88-vdW": -1.46}, {"member": "SiMe₂(nBu)(NMe₂) [butyl(dimethylamino)dimethylsilane]", "note": "The bound molecule comes within 2.4 Å of its periodic image, so its energy includes that contact.", "r²SCAN+rVV10": -1.66, "rev-vdW-DF2": -1.4, "optB88-vdW": -1.51}, {"member": "SiMe₂(nOct)(NMe₂) [(dimethylamino)dimethyl(octyl)silane]", "note": "Its cell is the wider one. The bound molecule comes within 2.5 Å of its periodic image, so its energy includes that contact.", "r²SCAN+rVV10": -2.14, "rev-vdW-DF2": -1.81, "optB88-vdW": -2.0}, {"member": "SiMe₂(tBu)(NMe₂) [(tert-butyl)(dimethylamino)dimethylsilane]", "r²SCAN+rVV10": -1.24, "rev-vdW-DF2": -0.99, "optB88-vdW": -1.05}, {"member": "SiMe₃(NEt₂) [(diethylamino)trimethylsilane]", "r²SCAN+rVV10": -1.18, "rev-vdW-DF2": -0.95, "optB88-vdW": -1.03}, {"member": "SiMe₃(NMe₂) [(dimethylamino)trimethylsilane]", "r²SCAN+rVV10": -1.33, "rev-vdW-DF2": -1.1, "optB88-vdW": -1.15}, {"member": "SiMe₃(OMe) [methoxytrimethylsilane]", "r²SCAN+rVV10": -1.05, "rev-vdW-DF2": -0.85, "optB88-vdW": -0.91}, {"member": "SiMe₃Cl [chlorotrimethylsilane]", "r²SCAN+rVV10": -0.79, "rev-vdW-DF2": -0.68, "optB88-vdW": -0.76}, {"member": "SiPh(OMe)₃ [trimethoxy(phenyl)silane]", "note": "The bound molecule comes within 2.8 Å of its periodic image, so its energy includes that contact.", "r²SCAN+rVV10": -4.49, "rev-vdW-DF2": -3.99, "optB88-vdW": -3.8}, {"member": "acetone", "note": "The bound molecule has a bond far longer than in the gas (C–O, by 21%), so it's only loosely called whole.", "r²SCAN+rVV10": -2.15, "rev-vdW-DF2": -1.91, "optB88-vdW": -1.93}, {"member": "aniline", "r²SCAN+rVV10": -3.47, "rev-vdW-DF2": -3.16, "optB88-vdW": -2.94}, {"member": "benzaldehyde", "r²SCAN+rVV10": -4.69, "rev-vdW-DF2": -4.22, "optB88-vdW": -3.94}, {"member": "benzotriazole", "r²SCAN+rVV10": -4.09, "rev-vdW-DF2": -3.72, "optB88-vdW": -3.49}, {"member": "butanal", "r²SCAN+rVV10": -2.6, "rev-vdW-DF2": -2.31, "optB88-vdW": -2.25}, {"member": "ethanedithiol [1,2-ethanedithiol]", "r²SCAN+rVV10": -2.99, "rev-vdW-DF2": -2.72, "optB88-vdW": -2.59}, {"member": "hexyne [3-hexyne]", "r²SCAN+rVV10": -4.51, "rev-vdW-DF2": -4.14, "optB88-vdW": -4.0}, {"member": "iPrOH [isopropanol]", "r²SCAN+rVV10": -1.21, "rev-vdW-DF2": -1.03, "optB88-vdW": -1.08}, {"member": "imidazole", "r²SCAN+rVV10": -2.56, "rev-vdW-DF2": -2.28, "optB88-vdW": -2.16}, {"member": "nPrCOOH [butanoic acid]", "r²SCAN+rVV10": -2.06, "rev-vdW-DF2": -1.79, "optB88-vdW": -1.84}, {"member": "phenol", "r²SCAN+rVV10": -3.0, "rev-vdW-DF2": -2.68, "optB88-vdW": -2.48}, {"member": "pyridine", "r²SCAN+rVV10": -3.17, "rev-vdW-DF2": -2.86, "optB88-vdW": -2.65}, {"member": "pyrrole", "r²SCAN+rVV10": -2.5, "rev-vdW-DF2": -2.25, "optB88-vdW": -2.12}, {"member": "tBuCOOH [pivalic acid]", "r²SCAN+rVV10": -2.17, "rev-vdW-DF2": -1.87, "optB88-vdW": -1.94}, {"member": "thiophene", "r²SCAN+rVV10": -2.88, "rev-vdW-DF2": -2.63, "optB88-vdW": -2.47}, {"member": "toluidine [p-toluidine]", "r²SCAN+rVV10": -3.55, "rev-vdW-DF2": -3.23, "optB88-vdW": -3.02}, {"member": "triazole [1,2,4-triazole]", "r²SCAN+rVV10": -2.39, "rev-vdW-DF2": -2.12, "optB88-vdW": -2.04}]}, {"quantity": "the energy of the fastest reaction's top, from the reactants, in eV"}, {"quantity": "the fastest reaction's barrier from the bound molecule, in eV", "methods_and_checks": ["Plane-wave PAW DFT on slabs in the DFT code. Learned potentials proposed the structures, r²SCAN+rVV10 converged them, and any other method is a single point on those. Energies have no zero-point terms. The fastest of the searched reactions is taken for each member, by transition-state theory at 250 °C and 10 Pa, so its sort can change along the series. No rate can exceed the gas's collisions with a site. A star marks what is bound to the surface, and an amorphous face is one small patch, whose sites may not be typical. A product can fall back until its by-product leaves, or until a further step uses it up, which is assumed to take a second. An H atom that splits off an arriving molecule on a metal is assumed not to return. This method's transition states missed our check against measurements: r²SCAN+rVV10 put 18 of 19, mostly of small molecules on silicon and metals, lower against the gas than experiments do, and was off by 0.38 eV on average (76% of their mean size, or 3.7 decades in a rate at 250 °C), and rev-vdW-DF2 by 0.30 eV (59%). A second check judged r²SCAN+rVV10's mean errors by pass marks that we fixed beforehand. Its measurements are mostly of small molecules, and its desorptions mostly of weakly bound ones, near 200 K. The 55 free-energy barriers to desorption from metals were 22% off, mostly too high, which passes, but is no better than guessing one value for all (rev-vdW-DF2 was 30% off, mostly too low, and misses). Without Au and Ag r²SCAN+rVV10's error is 32%, which would miss. The 31 on bare oxides and graphite were 18% off, which passes (rev-vdW-DF2 was 29% off, and misses). The 20 prefactors of desorption were 1.5 decades off, mostly too high, which only just passes, but is no better than guessing one value for all. The 16 free-energy barriers to a first reaction on metals were 26% off, mostly too low, which misses (rev-vdW-DF2 was 26% off, mostly too low, and misses). The 14 free-energy barriers to a layer's decomposition on metals were 51% off, mostly too high, which misses, and is no better than guessing one value for all (rev-vdW-DF2 was 50% off, and misses). The worst was four times too high, in a perfect layer that left its fragments no free site, and 3 more layers gave no value. The 10 chances that a precursor reacts at a collision were 4.2 decades off, too high in 8, which misses, and is no better than guessing one value for all (rev-vdW-DF2 was 4.0 decades off, too high in 8, and misses). About half of those references are our estimates from the dose that saturates a face, whereas the calculation is for its best site. The 12 chances that H₂ or CH₄ reacts at a collision with a metal were 1.6 decades off, too high in 12, which passes (rev-vdW-DF2 was 1.0 decades off, too high in 10, and passes). The 43 full layers' densities were 27% off, which misses. On metals the outcome was right for 42 of 43 molecules that react on heating, and 18 of 27 that leave whole, which misses. Another 5 of its slowest cases hadn't ended. No rate was checked for a precursor of Mo, Ru or Hf, on a native oxide, or for any precursor on a layer. These are calculated steps on ideal slabs, and no forecast of whether or where a film grows, even where the methods agree. A rule that we built on such steps called 22 of 50 published cases of selective deposition rightly (44%), where always saying “no selectivity” gets 25."], "members": [{"member": "AcOH [acetic acid]", "note": "AcOH → C₂H₃O* + O* + H*, in which further bonds part too. Bonds other than its own changed too, and the energies include that. The bound molecule has a bond far longer than in the gas (C–O, by 20%), so it's only loosely called whole.", "r²SCAN+rVV10": 0.53, "rev-vdW-DF2": 0.48, "optB88-vdW": 0.53}, {"member": "BuCCH [1-hexyne]", "note": "BuCCH → C₆H₉* + H*, by C–H scission.", "r²SCAN+rVV10": 1.11, "rev-vdW-DF2": 1.06, "optB88-vdW": 1.12}, {"member": "BuCHCH₂ [1-hexene]", "note": "BuCHCH₂ → C₆H₁₁* + H*, by C–H scission.", "r²SCAN+rVV10": 0.44, "rev-vdW-DF2": 0.44, "optB88-vdW": 0.52}, {"member": "BuCN [pentanenitrile]", "note": "BuCN → C₅H₈N* + H*, by C–H scission.", "r²SCAN+rVV10": 0.79, "rev-vdW-DF2": 0.77, "optB88-vdW": 0.86}, {"member": "BuNH₂ [butylamine]", "note": "BuNH₂ → C₄H₁₀N* + H*, by C–H scission.", "r²SCAN+rVV10": 0.62, "rev-vdW-DF2": 0.61, "optB88-vdW": 0.7}, {"member": "BuPO₃H₂ [butylphosphonic acid]", "note": "BuPO₃H₂ → O₂P(OH)Bu* + H*, by O–H scission.", "r²SCAN+rVV10": 0.14, "rev-vdW-DF2": 0.13, "optB88-vdW": 0.14}, {"member": "BuSH [butanethiol]", "note": "BuSH → SBu* + H*, by S–H scission.", "r²SCAN+rVV10": 0.15, "rev-vdW-DF2": 0.15, "optB88-vdW": 0.18}, {"member": "CF₃COOH [trifluoroacetic acid]", "note": "CF₃COOH → C₂OF₃* + O* + H*, in which further bonds part too. Bonds other than its own changed too, and the energies include that.", "r²SCAN+rVV10": 0.65, "rev-vdW-DF2": 0.62, "optB88-vdW": 0.67}, {"member": "CF₃C₂H₄SH [3,3,3-trifluoropropanethiol]", "note": "CF₃C₂H₄SH → C₃H₄F₃S* + H*, by S–H scission.", "r²SCAN+rVV10": 0.18, "rev-vdW-DF2": 0.18, "optB88-vdW": 0.22}, {"member": "C₆H₆ [benzene]", "note": "C₆H₆ → C₆H₅* + H*, by C–H scission.", "r²SCAN+rVV10": 0.93, "rev-vdW-DF2": 0.86, "optB88-vdW": 0.89}, {"member": "EtI [iodoethane]", "note": "EtI → I* + C₂H₅*. Another proposed path, which might be lower, came to nothing in DFT.", "r²SCAN+rVV10": 0.09, "rev-vdW-DF2": 0.09, "optB88-vdW": 0.09}, {"member": "EtOH [ethanol]", "note": "EtOH → OEt* + H*, by O–H scission.", "r²SCAN+rVV10": 0.26, "rev-vdW-DF2": 0.23, "optB88-vdW": 0.26}, {"member": "Et₂S [diethyl sulfide]", "note": "Et₂S → C₄H₉S* + H*, by C–H scission.", "r²SCAN+rVV10": 0.62, "rev-vdW-DF2": 0.61, "optB88-vdW": 0.7}, {"member": "FC₆H₄NH₂ [4-fluoroaniline]", "note": "FC₆H₄NH₂ → C₆H₅FN* + H*, by N–H scission.", "r²SCAN+rVV10": 0.9, "rev-vdW-DF2": 0.89}, {"member": "HBpin [pinacolborane]", "note": "HBpin → B(pin)* + H*.", "r²SCAN+rVV10": 0.07, "rev-vdW-DF2": 0.08, "optB88-vdW": 0.09}, {"member": "HCOOH [formic acid]", "note": "HCOOH → CHO₂* + H*, by C–H scission.", "r²SCAN+rVV10": 0.4, "rev-vdW-DF2": 0.41, "optB88-vdW": 0.49}, {"member": "Hacac [acetylacetone (enol)]", "note": "Hacac → C₅H₇O₂* + H*, by C–H scission.", "r²SCAN+rVV10": 0.21, "rev-vdW-DF2": 0.19, "optB88-vdW": 0.23}, {"member": "Hhfac [hexafluoroacetylacetone (enol)]", "note": "Hhfac → C₅HF₆O₂* + H*, by C–H scission.", "r²SCAN+rVV10": 0.71, "rev-vdW-DF2": 0.63, "optB88-vdW": 0.71}, {"member": "Hthd [2,2,6,6-tetramethyl-3,5-heptanedione (enol)]", "note": "Hthd → thd* + H*, by O–H scission. Its cell is the wider one.", "r²SCAN+rVV10": 0.6, "rev-vdW-DF2": 0.54, "optB88-vdW": 0.61}, {"member": "IMe [1,3-dimethylimidazol-2-ylidene]", "note": "IMe → C₅H₇N₂* + H*, by C–H scission.", "r²SCAN+rVV10": 0.97, "rev-vdW-DF2": 0.94}, {"member": "IiPr [1,3-diisopropylimidazol-2-ylidene]", "note": "IiPr → C₉H₁₅N₂* + H*, by C–H scission.", "r²SCAN+rVV10": 0.76, "rev-vdW-DF2": 0.71, "optB88-vdW": 0.8}, {"member": "NMe₃ [trimethylamine]", "note": "NMe₃ → C₃H₈N* + H*, by C–H scission.", "r²SCAN+rVV10": 0.62, "rev-vdW-DF2": 0.58, "optB88-vdW": 0.67}, {"member": "OctPO₃H₂ [octylphosphonic acid]", "note": "OctPO₃H₂ → C₈H₁₈O₃P* + H*, by O–H scission. Its cell is the wider one. The bound molecule comes within 2.9 Å of its periodic image, so its energy includes that contact.", "r²SCAN+rVV10": 0.14, "rev-vdW-DF2": 0.13, "optB88-vdW": 0.16}, {"member": "PhNMe₂ [N,N-dimethylaniline]", "note": "PhNMe₂ → C₈H₁₀N* + H*, by C–H scission.", "r²SCAN+rVV10": 0.87, "rev-vdW-DF2": 0.88, "optB88-vdW": 1.0}, {"member": "PhPO₃H₂ [phenylphosphonic acid]", "note": "PhPO₃H₂ → C₆H₆O₃P* + H*, by O–H scission.", "r²SCAN+rVV10": 0.13, "rev-vdW-DF2": 0.09, "optB88-vdW": 0.1}, {"member": "Si(nBu)(OH)₃ [butyltrihydroxysilane]", "note": "Si(nBu)(OH)₃ → C₄H₁₁O₃Si* + H*, by O–H scission.", "r²SCAN+rVV10": 0.45, "rev-vdW-DF2": 0.44, "optB88-vdW": 0.38}, {"member": "SiMe(NMe₂)₃ [tris(dimethylamino)(methyl)silane]", "note": "SiMe(NMe₂)₃ → SiMe(NMe₂)₂* + NMe₂*.", "r²SCAN+rVV10": 0.05, "rev-vdW-DF2": 0.02, "optB88-vdW": 0.08}, {"member": "SiMe₂(C₂H₄CF₃)(NMe₂) [(dimethylamino)dimethyl(3,3,3-trifluoropropyl)silane]", "note": "SiMe₂(C₂H₄CF₃)(NMe₂) → C₇H₁₅F₃NSi* + H*, by C–H scission.", "r²SCAN+rVV10": 0.45, "rev-vdW-DF2": 0.43, "optB88-vdW": 0.51}, {"member": "SiMe₂(NMe₂)₂ [bis(dimethylamino)dimethylsilane]", "note": "SiMe₂(NMe₂)₂ → C₆H₁₇N₂Si* + H*, by C–H scission. The bound molecule comes within 3.0 Å of its periodic image, so its energy includes that contact.", "r²SCAN+rVV10": 0.31, "rev-vdW-DF2": 0.27, "optB88-vdW": 0.23}, {"member": "SiMe₂(nBu)(NMe₂) [butyl(dimethylamino)dimethylsilane]", "note": "SiMe₂(nBu)(NMe₂) → C₈H₂₀NSi* + H*, by C–H scission. The bound molecule comes within 2.4 Å of its periodic image, so its energy includes that contact.", "r²SCAN+rVV10": 0.44, "rev-vdW-DF2": 0.42, "optB88-vdW": 0.5}, {"member": "SiMe₂(nOct)(NMe₂) [(dimethylamino)dimethyl(octyl)silane]", "note": "SiMe₂(nOct)(NMe₂) → C₁₂H₂₈NSi* + H*, by C–H scission. Its cell is the wider one. The bound molecule comes within 2.5 Å of its periodic image, so its energy includes that contact.", "r²SCAN+rVV10": 0.48, "rev-vdW-DF2": 0.47, "optB88-vdW": 0.56}, {"member": "SiMe₂(tBu)(NMe₂) [(tert-butyl)(dimethylamino)dimethylsilane]", "note": "SiMe₂(tBu)(NMe₂) → C₈H₂₀NSi* + H*, by C–H scission.", "r²SCAN+rVV10": 0.43, "rev-vdW-DF2": 0.42, "optB88-vdW": 0.49}, {"member": "SiMe₃(NEt₂) [(diethylamino)trimethylsilane]", "note": "SiMe₃(NEt₂) → C₇H₁₈NSi* + H*, by C–H scission.", "r²SCAN+rVV10": 0.43, "rev-vdW-DF2": 0.39, "optB88-vdW": 0.47}, {"member": "SiMe₃(NMe₂) [(dimethylamino)trimethylsilane]", "note": "SiMe₃(NMe₂) → C₅H₁₄NSi* + H*, by C–H scission.", "r²SCAN+rVV10": 0.41, "rev-vdW-DF2": 0.4, "optB88-vdW": 0.48}, {"member": "SiMe₃(OMe) [methoxytrimethylsilane]", "note": "SiMe₃(OMe) → C₄H₁₁OSi* + H*, by C–H scission.", "r²SCAN+rVV10": 0.46, "rev-vdW-DF2": 0.41, "optB88-vdW": 0.47}, {"member": "SiMe₃Cl [chlorotrimethylsilane]", "note": "SiMe₃Cl → SiMe₃* + Cl*.", "r²SCAN+rVV10": 0.37, "rev-vdW-DF2": 0.36, "optB88-vdW": 0.42}, {"member": "SiPh(OMe)₃ [trimethoxy(phenyl)silane]", "note": "SiPh(OMe)₃ → SiPh(OMe)₂* + OMe*. The bound molecule comes within 2.8 Å of its periodic image, so its energy includes that contact.", "r²SCAN+rVV10": 0.51, "rev-vdW-DF2": 0.44, "optB88-vdW": 0.51}, {"member": "acetone", "note": "acetone → C₃H₅O* + H*, by C–H scission. The bound molecule has a bond far longer than in the gas (C–O, by 21%), so it's only loosely called whole.", "r²SCAN+rVV10": 0.41, "rev-vdW-DF2": 0.42, "optB88-vdW": 0.52}, {"member": "aniline", "note": "aniline → NHPh* + H*, by N–H scission.", "rev-vdW-DF2": 0.9}, {"member": "benzaldehyde", "note": "benzaldehyde → C₇H₅O* + H*, by C–H scission.", "r²SCAN+rVV10": 0.72, "optB88-vdW": 0.7}, {"member": "benzotriazole", "note": "benzotriazole → C₆H₅N₃*, with its ring open.", "r²SCAN+rVV10": 0.17, "rev-vdW-DF2": 0.12, "optB88-vdW": 0.09}, {"member": "butanal", "note": "butanal → C₄H₇O* + H*, by C–H scission.", "r²SCAN+rVV10": 0.28, "rev-vdW-DF2": 0.26, "optB88-vdW": 0.3}, {"member": "hexyne [3-hexyne]", "note": "hexyne → C₆H₉* + H*, by C–H scission.", "r²SCAN+rVV10": 0.53, "rev-vdW-DF2": 0.49, "optB88-vdW": 0.54}, {"member": "iPrOH [isopropanol]", "note": "iPrOH → OiPr* + H*, by O–H scission.", "r²SCAN+rVV10": 0.3, "rev-vdW-DF2": 0.28, "optB88-vdW": 0.31}, {"member": "nPrCOOH [butanoic acid]", "note": "nPrCOOH → C₄H₇O* + O* + H*, in which further bonds part too. Bonds other than its own changed too, and the energies include that.", "r²SCAN+rVV10": 0.48, "rev-vdW-DF2": 0.46, "optB88-vdW": 0.52}, {"member": "phenol", "note": "phenol → OPh* + H*, by O–H scission.", "r²SCAN+rVV10": 0.36, "rev-vdW-DF2": 0.33, "optB88-vdW": 0.35}, {"member": "pyridine", "note": "pyridine → C₅H₄N* + H*, by C–H scission.", "r²SCAN+rVV10": 0.82, "rev-vdW-DF2": 0.76, "optB88-vdW": 0.78}, {"member": "pyrrole", "note": "pyrrole → C₄H₄N* + H*, by C–H scission.", "r²SCAN+rVV10": 0.87, "rev-vdW-DF2": 0.84, "optB88-vdW": 0.89}, {"member": "tBuCOOH [pivalic acid]", "note": "tBuCOOH → C₅H₉O* + O* + H*, in which further bonds part too. Bonds other than its own changed too, and the energies include that.", "r²SCAN+rVV10": 0.51, "rev-vdW-DF2": 0.45, "optB88-vdW": 0.5}, {"member": "thiophene", "note": "thiophene → C₄H₄S*, with its ring open. Its saddle is very loose, or another motion's.", "r²SCAN+rVV10": 0.05, "rev-vdW-DF2": 0.05, "optB88-vdW": 0.02}, {"member": "toluidine [p-toluidine]", "note": "toluidine → C₇H₈N* + H*, by C–H scission.", "r²SCAN+rVV10": 0.46, "rev-vdW-DF2": 0.51, "optB88-vdW": 0.59}, {"member": "triazole [1,2,4-triazole]", "note": "triazole → C₂H₃N₃*, with its ring open.", "r²SCAN+rVV10": 0.38, "rev-vdW-DF2": 0.29, "optB88-vdW": 0.28}]}, {"quantity": "the fastest reaction's effective free-energy barrier G at 250 °C and 10 Pa, in eV, such that its rate for a site is (kT/h) exp(−G/kT)"}]}